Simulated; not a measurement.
{"formula": "C2H5BrN6PbS", "space_group": "P2_1/c", "property": "relaxed structure and formation energy", "method": {"name": "r²SCAN+rVV10", "program": "our DFT code", "known_error": "On molecular and organic crystals with hydrogen in our tests, none with a Hubbard U, it put 14 formation energies 0.1 eV per atom below their measured enthalpies, and made volumes 5% too small, on average. Its competing phases and elements may have used any of our builds. Put on one zero, their energies agreed within 0.13 meV per atom in nine of ten, but about one magnetic run in fifty ended in another state."}, "notes": ["The values with spin–orbit coupling rest on a further run, with no atom moved. All the others leave it out. In our tests on six compounds, our DFT code and VASP differed by 0.01 eV per atom on average in the coupling's effect on the formation energy.", "The hull is built from a list of measured and predicted phases of these elements, in the same method. Most of those were relaxed by a learned potential and then loosely by DFT, which in a few left the potential's cell as it was.", "Without spin–orbit coupling, which lowers free atoms of Tl, Pb, Bi and Po, the cohesive energy is too high.", "The formation energy leaves out zero-point energy, which matters with so much hydrogen, and in our tests those of compounds rich in N–H bonds lay 0.06 to 0.19 eV per atom below their measured enthalpies.", "An organic compound can lie far above the hull and still keep, since its bonds change only over high barriers.", "The groups are judged by their atoms' distances, and leave out bonds to metals.", "A label such as C1 counts that element's sites, in the structure's order.", "The formation energy is relative to fcc Pb, graphite, N₂ molecules, H₂ molecules, orthorhombic S₈ and solid Br₂.", "Without spin–orbit coupling, the gap in r²SCAN+rVV10 of a halide of Tl or Pb is typically about 10% too narrow.", "With spin–orbit coupling a gap in r²SCAN+rVV10 is usually too narrow, so it needn't be nearer the real one than the gap without."], "caution": "Some of these results are doubtful; see the notes after them.", "values": {"formation_energy_eV_per_atom": -0.095, "energy_above_hull_meV_per_atom": 262, "cohesive_energy_eV_per_atom": 4.07, "band_gap_eV": 3.42, "gap_is_direct": false, "least_direct_gap_eV": 3.43, "density_g_per_cm3": 3.57, "volume_Å3_per_atom": 12.58, "magnetic_order": "none", "formation_energy_with_spin_orbit_eV_per_atom": -0.077, "band_gap_with_spin_orbit_eV": 3.1, "least_direct_gap_with_spin_orbit_eV": 3.11, "covalent_groups_of_non_metals_per_formula_unit": {"C2H5N6S": 1}, "dimensions_of_bonding": 2, "is_polar": false, "nearest_neighbours_Å": {"N–H": 1.02, "C–N": 1.32, "C–S": 1.71, "H–Br": 2.42, "Pb–N": 2.43}, "neighbours": {"Pb": "3 N (1 at 2.43, 1 at 2.58 and 1 at 2.73 Å), 2 S at 2.86 and 3.41 Å and 2 Br at 3.14 and 3.38 Å [distorted PbN₃S₂Br₂ pentagonal bipyramid; 2 more N at 3.50 to 3.52 Å]", "C1": "2 N at 1.32 and 1.38 Å (108° apart) and 1 S at 1.71 Å", "C2": "3 N (1 at 1.32 and 2 at 1.35 Å)", "N1 and N2": "1 C at 1.32 Å, 1 N at 1.38 Å (C–N–N 107 to 108°) and 1 Pb at 2.43 to 2.58 Å", "N3": "2 C at 1.35 and 1.38 Å and 1 N at 1.40 Å", "N4": "2 H at 1.02 Å (107° apart) and 1 N at 1.40 Å", "N5": "2 H at 1.02 Å (108° apart), 1 N at 1.41 Å and 1 Pb at 2.73 Å (N–N–Pb 111°)", "N6": "1 H at 1.02 Å, 1 C at 1.35 Å and 1 N at 1.41 Å (C–N–N 114°)", "H1": "1 N at 1.02 Å, facing 1 N at 2.65 Å (N–H···N 117°)", "H2 and H3": "1 N at 1.02 Å, facing 1 Br at 2.55 Å (N–H···Br 164 to 166°)", "H4": "1 N at 1.02 Å, facing 1 Br at 2.42 Å (N–H···Br 147°)", "H5": "1 N at 1.02 Å, facing 1 N at 2.41 Å (N–H···N 130°)", "S": "1 C at 1.71 Å and 2 Pb at 2.86 and 3.41 Å", "Br": "1 H at 2.42 Å (bonded to another atom) and 2 Pb at 3.14 and 3.38 Å (Pb–Br–Pb 81°)"}, "shortest_distances_of_other_pairs_Å": {"Pb–C": 3.26}, "lowest_mixture_of_other_formulas": [{"formula": "NH4Br", "space_group": "P-43m", "share_of_atoms": 0.375, "formation_energy_eV_per_atom": -0.6, "structure_is_from": "the Materials Project"}, {"formula": "N2", "space_group": "P4_2/mnm", "share_of_atoms": 0.25, "formation_energy_eV_per_atom": -0.047, "structure_is_from": "the Materials Project"}, {"formula": "C3H6N6", "space_group": "P2_1/c", "share_of_atoms": 0.156, "formation_energy_eV_per_atom": -0.23}, {"formula": "PbS", "space_group": "Fm-3m", "share_of_atoms": 0.125, "formation_energy_eV_per_atom": -0.671, "structure_is_from": "the Materials Project"}, {"formula": "C", "share_of_atoms": 0.094}], "energy_above_that_mixture_meV_per_atom": 262}, "measured": ["The calculation began from the structure of COD 4303528 (Cheng et al., Inorganic Chemistry, 2009, doi:10.1021/ic901653y).", "Measured: volume 12.84 Å³/atom (293 K, diffraction)."], "structure": {"cell": {"a": 9.822, "b": 11.415, "c": 7.498, "beta": 106.67}, "sites": [["Pb", "4e", 0.1541, 0.1618, 0.4294], ["C", "4e", 0.114, 0.7395, 0.9215], ["C", "4e", 0.2599, 0.6062, 0.8738], ["N", "4e", 0.0651, 0.6355, 0.9505], ["N", "4e", 0.1585, 0.5512, 0.9236], ["N", "4e", 0.2383, 0.7231, 0.8733], ["N", "4e", 0.3238, 0.6939, 0.3209], ["N", "4e", 0.3609, 0.0643, 0.2994], ["N", "4e", 0.3754, 0.5567, 0.8406], ["H", "4e", 0.2616, 0.6217, 0.277], ["H", "4e", 0.341, 0.0769, 0.159], ["H", "4e", 0.4028, 0.669, 0.4369], ["H", "4e", 0.4302, 0.6053, 0.7694], ["H", "4e", 0.4548, 0.1036, 0.3651], ["S", "4e", 0.0387, 0.6266, 0.4323], ["Br", "4e", 0.3576, 0.1221, 0.8323]], "relaxed_in": "r²SCAN+rVV10", "before_relaxation": {"source": "a measured one from the Crystallography Open Database", "space_group": "P2_1/c", "cell": {"a": 9.818, "b": 11.5, "c": 7.582, "beta": 106.22}, "sites": [["Pb", "4e", 0.1551, 0.16, 0.4287], ["C", "4e", 0.1105, 0.7363, 0.9191], ["C", "4e", 0.2591, 0.6071, 0.8702], ["N", "4e", 0.0652, 0.6358, 0.948], ["N", "4e", 0.1578, 0.5518, 0.9188], ["N", "4e", 0.2369, 0.7216, 0.8719], ["N", "4e", 0.3216, 0.6934, 0.3217], ["N", "4e", 0.3609, 0.0615, 0.2966], ["N", "4e", 0.3696, 0.5591, 0.8303], ["H", "4e", 0.3009, 0.621, 0.3261], ["H", "4e", 0.3408, 0.0745, 0.175], ["H", "4e", 0.3941, 0.7137, 0.2865], ["H", "4e", 0.4423, 0.5992, 0.8253], ["H", "4e", 0.4451, 0.0948, 0.3512], ["S", "4e", 0.0334, 0.6306, 0.431], ["Br", "4e", 0.3531, 0.126, 0.8278]]}}, "notes_on_the_results": {"notes": ["DFT reaches this structure both by itself and after a learned potential has taken the relaxation's first steps. No distortion of lower symmetry was looked for, except any that an order of spins or orbitals brings, so the crystal may be unstable against one.", "Through its 3 N, 2 S and 2 Br, Pb shares edges with 2 Pb and 1 C, and corners with 2 C. Through its 2 N and 1 S, C1 shares an edge with 1 Pb, and corners with 1 Pb and 1 C (C–N–C 106°). Through its 3 N, C2 shares corners with 1 Pb and 1 C (C–N–C 106°).", "The strongest bonds, judged by their lengths, form layers, and the shortest contact between those is N–H at 2.41 Å. Between atoms other than H it is N–N at 3.16 Å.", "No moments survive from a start with parallel spins.", "The band gap is indirect, from Γ to a point near k = (0.37, 0, −0.09). At their nearest, the two edges' k-points lie 0.24 Å⁻¹ apart. The least direct gap lies at a point near k = (0.4, 0, −0.17). Here k is in the reciprocal axes of the conventional cell.", "Its band edges weren't searched for again with spin–orbit coupling, so its gap with that may be too wide."]}, "run_times": {"relaxation_and_ground_state": ["The learned potential PET-MAD, first guess at the structure, which DFT may not use (64 atoms): 42 s on 4 vCPUs (AMD EPYC).", "Our DFT code, r²SCAN+rVV10 single point, 3 runs (64 atoms, 12 k-points): from 12 s (spin-polarised) to 16 s on 16 vCPUs, summing to 40 s.", "Our DFT code, r²SCAN+rVV10 relaxation, 4 runs (64 atoms): from 13 s (12 k-points, 5 steps) to 44 s (12 k-points, 12 steps) on 16 vCPUs (AMD EPYC), summing to 98 s.", "Our DFT code, r²SCAN+rVV10 single point with band energies, 3 runs (64 atoms, 12 k-points): from 14 s (bands at 21 k-points) to 1.7 min (bands at 63 k-points) on 16 vCPUs, summing to 2.2 min.", "Our DFT code, r²SCAN+rVV10+SOC single point with band energies (64 atoms, 12 k-points, bands at 13 k-points): 39 s on 16 vCPUs (AMD EPYC).", "Together these used 85 vCPU-minutes."]}}